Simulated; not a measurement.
{"formula": "Rb2LiPuBr6", "space_group": "P2_1/c", "property": "band gap", "method": {"name": "HSE06, without phonons or spin–orbit coupling", "program": "dft", "known_error": "We have no test on such magnets, and in our tests on four magnetic dioxides of actinides HSE06 missed the measured gap by 0.3 eV on average."}, "notes": ["Spin–orbit coupling, which is left out, splits a partly filled f shell, and may change this gap markedly.", "Coordinates of k are in the reciprocal axes of the conventional cell.", "The remaining notes are on the crystal's structure and ground state.", "A partly filled 5f shell has several states in r²SCAN, and a calculation can end in one that is up to 0.1 eV per atom above the lowest, with another gap and another ranking of the magnetic orders.", "r²SCAN puts the filled 5f levels of plutonium too high and the empty ones too low, so the real gap may be much wider than r²SCAN's, as it was by 1.5 to 2 eV in our tests of three dioxides.", "r²SCAN+rVV10 can choose the wrong magnetic order, or give one to a crystal that really has none."], "caution": "The crystal's structure or ground state is in some doubt; see the notes after the results.", "structure": {"cell": {"a": 7.587, "b": 7.845, "c": 13.301, "beta": 124.41}, "sites": [["Rb", "4e", 0.2313, 0.0592, 0.7491], ["Li", "2a", 0, 0, 0], ["Pu", "2d", 0.5, 0, 0.5], ["Br", "4e", 0.1605, 0.2078, 0.4648], ["Br", "4e", 0.2617, 0.6987, 0.4673], ["Br", "4e", 0.3088, 0.0063, 0.2425]], "relaxed_in": "r²SCAN+rVV10", "starting_structure": "a calculated one from the Alexandria database"}, "values": {"band_gap_eV": 3.45, "gap_type": "direct", "valence_top_at": "Γ", "conduction_bottom_at": "Γ", "least_direct_gap_eV": 3.45, "band_gap_with_spin_orbit_eV": null}, "ground_state": {"method": "r²SCAN+rVV10", "program": "dft", "energy_above_hull_meV_per_atom": 25, "band_gap_eV": 1.09, "band_gap_with_spin_orbit_eV": 0.96, "magnetic_order": "ferromagnetic", "kind_of_order_is_decided_in_this_method": false}, "notes_on_the_results": {"notes": ["Both edges belong to the majority spin.", "The conduction bands are as low at the zone-boundary point k = (0.5, 0, 0), to within 0.01 eV.", "HSE06 with spin–orbit coupling isn't set up here for magnets. The change that the coupling makes in r²SCAN+rVV10 would leave a gap of 3.32 eV, but what it does to this partly filled shell there needn't hold in HSE06.", "The remaining notes are on the crystal's structure and ground state.", "The ground state's moments on plutonium are the spins alone, without the orbital moments that spin–orbit coupling brings. The real moments on plutonium, and their order, may be quite different, or they may vanish.", "The magnetic order is undecided, since the lowest states are too close to rank with confidence."]}, "run_times": {"this_property": ["HSE06 single point with band energies, 2 runs (20 atoms, 12 k-points, bands at 7 k-points, spin-polarised): 9.4 to 16 min each on 32 vCPUs (Intel Xeon).", "PBEsol+U single point, 2 runs (20 atoms, 4 k-points, spin-polarised): 38 s to 1.7 min each on 4 vCPUs (Intel Xeon).", "PBEsol+U search for the lowest filling of the orbitals (20 atoms, 4 k-points, spin-polarised, light settings): 3.9 min on 4 vCPUs (Intel Xeon).", "Together these used 14 vCPU-hours."]}}